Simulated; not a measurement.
{"material": "P6₃/mmc V₂AlC(0001) on Fd-3m Fe₃O₄(111)", "family": "joints between two conductors", "design": {"substrate": "Fe3O4", "film": "V2AlC", "fit": 1}, "method": "One abrupt interface between two stoichiometric slabs in vacuum, at 0 K, with the film strained to the substrate. Indices are on the axes of each space group's standard setting. Each crystal was relaxed beforehand in r²SCAN+rVV10 in VASP. The learned potential PET-MAD ranked its faces and endings, and with D3 chose the arrangement, and but for magnetic metals and some other magnets set the film's thinning and inner displacements and each slab's far face, which DFT holds as they are. r²SCAN+rVV10 in our DFT code (PAW, 480 eV, dipole correction) relaxed up to 6 Å on each side of the interface, and the same atoms of each slab alone, for up to three pairs of endings. The values are those of the pair with the highest work of separation less the cost of its two cuts, which is the potential's less what the bare slabs gain in DFT.", "check_against_measurements": {"summary": "The works were compared with published values for 30 pairs. The 6 pairs of solid elements, whose values rest on estimated surface energies, were 0.27 J/m² off (root mean square), but the 24 of a metal on a carbide, nitride or boride, mostly measured as liquid drops and then raised by 28% (the median by which the solid metals' calculated surface energies exceed their liquids' measured surface tensions), were 1.3 J/m² too high on average, and their differences hardly beat predicting none (1.15 against 1.26 J/m²). The work functions of 41 faces, nearly all of elements, were 0.31 eV off, and 0.11 eV too low on average. Works between other compounds, and the distance, are unchecked. About a fifth of the library was added after this comparison: most of its magnets, ordered alloys and semimetals, every crystal of over 24 atoms, and those with Pr, Nd or a noble gas.", "properties": {"work of separation": {"bar": "missed, with an error in a change of 1.18 J/m², against a bar of 0.45 and 1.44 for predicting no change", "least_change_taken_as_resolved": "1.45 J/m²"}, "contact potential": {"bar": "missed, with an error in a change of 0.41 eV, against a bar of 0.30 and 0.82 for predicting no change", "least_change_taken_as_resolved": "0.45 eV"}}}, "warnings": ["r²SCAN often makes a magnetic metal's moments too large, as it may Fe₃O₄'s.", "Nothing tests how far the two crystals would react in time, or whether this interface could be grown. Other faces, endings or oxygen contents can give very different values."], "substrate": {"formula": "Fe3O4", "space_group": "Fd-3m", "lattice_lengths_A": [8.33, 8.33, 8.33], "face": "(111)", "cells_in_the_ending": 1, "outer_planes_before_relaxing": "Fe, O₄ at 0.6 Å, Fe₃ at 1.8 Å, O₄ at 3.0 Å", "on_the_relaxed_bare_face": "each element's outermost atom lies at a depth of 0.0 Å for Fe and 0.4 Å for O", "bare_work_function_eV": 5.11}, "film": {"formula": "V2AlC", "space_group": "P6_3/mmc", "lattice_lengths_A": [2.88, 2.88, 13.097], "face": "(0001)", "cells_in_the_ending": 1, "outer_planes_before_relaxing": "V, C at 1.1 Å, V at 2.3 Å", "on_the_relaxed_bare_face": "each element's outermost atom lies at a depth of 0.0 Å for V, 1.0 Å for C and 4.3 Å for Al", "note": "The lattice lengths are the unstrained crystal's, and the bare levels the strained film's.", "bare_work_function_eV": 4.84}, "fit": "4 cells of V₂AlC(0001) on 1 of Fe₃O₄(111), with [1-210] along [10-1], in 30.0 Å² and 74 atoms; the film is strained by +2.3% and +2.3% in the plane and −1.5% along its normal", "values": {"work_of_separation_J_per_m2": 4.19, "shortest_distance_across_A": 1.86, "contact_potential_eV": -0.28}, "standard_errors": {"work_of_separation_J_per_m2": 0.53, "contact_potential_eV": 0.74, "shortest_distance_across_A": 0.03}, "definitions": {"work_of_separation_J_per_m2": "The energy to part the interface into two relaxed slabs, with the film still strained.", "shortest_distance_across_A": "The shortest distance between an atom of the substrate and one of the film.", "contact_potential_eV": "The film's work function less the substrate's, on the bare faces that join.", "standard_errors": "Rough allowances for tied endings, a field in a slab, charge in r²SCAN's bands or a semimetal's gap on the k-mesh. They aren't statistical, and leave out the method's own error."}, "search": ["the learned potential PET-MAD, with D3's dispersion, relaxed 64 placings of 4 pairs of endings, and has a work of separation of 4.29 J/m² for this one", "Fe₃O₄ ends, before relaxing and in one cell of its face, in Fe, O₄ at 0.6 Å, Fe₃ at 1.8 Å, O₄ at 3.0 Å", "V₂AlC ends, before relaxing and in one cell of its face, in V, C at 1.1 Å, V at 2.3 Å", "the potential has no spin, and was given V in place of Fe", "in the search, magnetic Fe₃O₄ kept its bulk's structure throughout"], "other_endings": ["in the same DFT with Fe₃O₄ ending in Fe, Fe at 0.6 Å, O₄ at 1.2 Å, Fe₃ at 2.4 Å, which ranks 1.23 J/m² behind: contact potential +1.21 eV and work of separation 3.12 J/m², with a bare work function of 3.63 eV for Fe₃O₄ and V–O nearest across (its joined cell's furthest atom, of O, moved 0.25 Å)", "in the same DFT with Fe₃O₄ ending in Fe, Fe at 0.6 Å, O₄ at 1.2 Å, Fe₃ at 2.4 Å and V₂AlC ending in Al, V at 2.1 Å, which ranks 2.34 J/m² behind: contact potential +0.59 eV and work of separation 1.97 J/m², with a bare work function of 3.63 eV for Fe₃O₄, a bare work function of 4.22 eV for V₂AlC and Al–Fe nearest across (its joined cell's furthest atom, of O, moved 0.11 Å)", "another pair of endings ties with the first, in this ranking or in the potential's alone, so its values could have come first"], "bonding": "shortest distance across 1.86 Å (V–O, the film's atom first); contacts within 1.17 times their covalent radii and 0.7 Å of both atoms' shortest: V–O 13.3 per nm² at 1.86–1.93 Å, V–Fe 10.0 per nm² at 2.52 Å", "magnetism": ["bulk Fe₃O₄ is ferrimagnetic, with 3.8 µB on Fe (opposed) and 3.8 µB on Fe and 4.0 µB for each formula unit, which came lowest from 7 collinear starts in VASP's r²SCAN before it was relaxed, by 116 meV for each magnetic atom; longer and non-collinear orders weren't tried, and the real crystal's may differ", "in our DFT code's spheres, which differ from VASP's, its magnetic atoms nearest the interface have 2.8 µB on Fe, against 3.0 µB on Fe at the bare face; inside the slab they have 3.5 to 3.6 µB on Fe", "with spins started as in the bulk, the joined cell has 27.3 µB, and its parts 27.5"], "moments_of_the_structures_atoms_bohr_magnetons": [3.18, -3.21, 0.09, 0.09, 0.09, 0.43, 3.69, 3.69, 3.69, 0.08, 0.08, 0.08, 0.08, -3.52, 3.62, -3.53, 0.06, 0.06, 0.06, 0.09, 3.58, 3.58, 3.58, 0.07, 0.07, 0.07, 0.07, -3.51, 3.56, -3.51, 0.03, 0.03, 0.03, 0.06, 3.57, 3.57, 3.57, 0.19, 0.06, 0.06, 0.06, -2.78, -0.0, 0.01, -0.0, -0.01, 0.0, -0.0, -0.01, 0.36, 0.0, 0.01, -0.0, 0.0, 0.0, -0.07, -0.01, 0.36, 0.0, 0.05, -0.0, -0.0, 0.0, -0.06, -0.01, -0.03, 0.0, 0.0, -0.0, -0.0, 0.0, -0.06, -0.03, 0.37], "structure": {"cell_A": [[5.89, 0.0, 0.0], [-2.945, 5.101, 0.0], [0.0, 0.0, 40.32]], "symbols": "Fe Fe O O O O Fe Fe Fe O O O O Fe Fe Fe O O O O Fe Fe Fe O O O O Fe Fe Fe O O O O Fe Fe Fe O O O O Fe Al V C V Al V C V Al V C V Al V C V Al V C V Al V C V Al V C V Al V C V", "substrate_atoms": 42, "positions_from_the_learned_potential_A": [[5.89, 0.0, 7.17], [0.0, 3.4, 7.77], [-1.53, 4.28, 8.39], [1.53, 4.28, 8.39], [-0.0, 1.64, 8.39], [2.95, 1.7, 8.44], [4.42, 0.85, 9.57], [1.47, 0.85, 9.57], [2.95, 3.4, 9.57], [5.89, 0.0, 10.71], [1.53, 2.52, 10.75], [4.36, 2.52, 10.75], [2.95, 0.06, 10.75], [0.0, 3.4, 11.38], [2.95, 1.7, 11.98], [5.89, 0.0, 12.58], [4.36, 0.88, 13.2], [1.53, 0.88, 13.2], [2.95, 3.34, 13.2], [0.0, 3.4, 13.25], [1.47, 2.55, 14.38], [4.42, 2.55, 14.38], [2.95, 0.0, 14.38], [2.95, 1.7, 15.52], [-1.42, 4.22, 15.56], [1.42, 4.22, 15.56], [-0.0, 1.76, 15.56], [5.89, 0.0, 16.19], [0.0, 3.4, 16.79], [2.95, 1.7, 17.39], [1.42, 2.58, 18.01], [-1.42, 2.58, 18.01], [-0.0, 5.04, 18.01], [5.89, 0.0, 18.06], [-1.47, 4.25, 19.19], [1.47, 4.25, 19.19], [-0.0, 1.7, 19.19], [0.0, 3.4, 20.33], [4.47, 0.82, 20.37], [1.42, 0.82, 20.37], [2.95, 3.47, 20.37], [2.95, 1.7, 20.99], [5.89, 0.0, 33.15], [2.95, 3.4, 30.97], [1.47, 4.25, 29.87], [2.94, 5.1, 28.77], [2.95, 3.4, 26.64], [-2.94, 5.1, 24.55], [1.43, 4.22, 23.43], [2.95, 3.53, 22.38], [1.47, 2.55, 33.15], [1.47, 0.85, 30.97], [-0.0, 1.7, 29.87], [1.47, 2.55, 28.77], [1.47, 0.85, 26.64], [1.51, 2.53, 24.5], [0.0, 1.75, 23.43], [1.36, 0.78, 22.38], [2.94, 0.0, 33.15], [0.0, 3.4, 30.97], [-1.47, 4.25, 29.87], [-0.0, 5.1, 28.77], [0.0, 3.4, 26.64], [2.95, 0.04, 24.5], [-1.43, 4.22, 23.44], [-0.0, 3.4, 22.27], [4.42, 2.55, 33.15], [4.42, 0.85, 30.97], [2.94, 1.7, 29.87], [4.42, 2.55, 28.77], [4.42, 0.85, 26.64], [4.39, 2.53, 24.5], [2.95, 1.7, 23.23], [4.53, 0.78, 22.38]], "relaxed_positions_A": [[5.89, 0.0, 7.17], [0.0, 3.4, 7.77], [-1.53, 4.28, 8.39], [1.53, 4.28, 8.39], [0.0, 1.64, 8.39], [2.95, 1.7, 8.44], [4.42, 0.85, 9.57], [1.47, 0.85, 9.57], [2.95, 3.4, 9.57], [5.89, 0.0, 10.71], [1.53, 2.52, 10.75], [4.36, 2.52, 10.75], [2.95, 0.06, 10.75], [0.0, 3.4, 11.38], [2.95, 1.7, 11.98], [5.89, 0.0, 12.58], [4.36, 0.88, 13.2], [1.53, 0.88, 13.2], [2.95, 3.34, 13.2], [0.0, 3.4, 13.25], [1.47, 2.55, 14.38], [4.42, 2.55, 14.38], [2.95, 0.0, 14.38], [2.95, 1.7, 15.52], [-1.42, 4.22, 15.56], [1.42, 4.22, 15.56], [0.0, 1.76, 15.56], [5.89, 0.0, 16.18], [0.0, 3.4, 16.72], [2.95, 1.7, 17.38], [1.42, 2.58, 18.04], [-1.42, 2.58, 18.04], [0.0, 5.04, 18.04], [5.89, 0.0, 18.04], [-1.49, 4.27, 19.21], [1.49, 4.27, 19.21], [0.0, 1.69, 19.21], [-0.0, 3.41, 20.4], [4.54, 0.78, 20.4], [1.35, 0.78, 20.4], [2.94, 3.56, 20.4], [2.95, 1.71, 20.44], [5.89, 0.01, 33.12], [2.95, 3.41, 30.94], [1.47, 4.26, 29.85], [2.94, 5.11, 28.75], [2.95, 3.41, 26.61], [-2.95, 5.11, 24.45], [1.45, 4.25, 23.34], [2.94, 3.38, 22.32], [1.47, 2.56, 33.12], [1.47, 0.86, 30.94], [-0.0, 1.71, 29.85], [1.47, 2.56, 28.75], [1.47, 0.86, 26.61], [1.46, 2.57, 24.49], [-0.0, 1.73, 23.34], [1.49, 0.87, 22.32], [2.94, 0.01, 33.12], [0.0, 3.41, 30.94], [-1.47, 4.26, 29.85], [-0.0, 5.11, 28.75], [0.0, 3.41, 26.61], [2.94, -0.01, 24.48], [-1.46, 4.25, 23.33], [-0.0, 3.41, 22.26], [4.42, 2.56, 33.12], [4.42, 0.86, 30.94], [2.94, 1.71, 29.85], [4.42, 2.56, 28.75], [4.42, 0.86, 26.61], [4.43, 2.57, 24.48], [2.94, 1.71, 23.43], [4.4, 0.87, 22.32]], "largest_force_eV_per_A": 0.065}, "run_times": ["structure search with the learned potential PET-MAD and D3 (74 atoms): 123 s on 16 vCPUs (Intel Xeon).", "r²SCAN+rVV10 relaxation of a slab in our DFT code, 8 runs (32 to 74 atoms): 23 to 3,909 s each on 16 vCPUs (AMD EPYC, Intel Xeon).", "r²SCAN+rVV10 single point of a slab in our DFT code, 7 runs (32 to 74 atoms): 12 to 2,036 s each on 16 vCPUs (AMD EPYC, Intel Xeon)."]}